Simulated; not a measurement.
{"formula": "KZn2(HPO4)(PO4)", "space_group": "P-1", "property": "dielectric response", "method": {"name": "r²SCAN perturbation theory, at 0 K", "program": "dft"}, "notes": ["Harmonic stretches of bonds to H lie several per cent above the real ones.", "Any group that turns in the real crystal, and would add to the static permittivity, is held here in one orientation.", "The indices and the reflectance, at normal incidence, hold well below the gap and above the vibrations, and the polarisability is by Clausius and Mossotti's relation. A single permittivity is a mean over directions, and the single index and the reflectance follow from the mean electronic permittivity. The principal indices are listed lowest first, and the birefringence is their spread.", "Tensors have x along a and y in the plane of a and b, and a Born tensor is that of the atom at its site's listed position, with a row for each direction of the field. An element's sites are numbered in the structure's order.", "The listed frequencies are harmonic, at Γ and transverse, with each degenerate set given once. Stability away from Γ wasn't calculated.", "The remaining notes are on the crystal's structure and ground state.", "The gap in r²SCAN is typically 20 to 30% too narrow, by our tests."], "structure": {"cell": {"a": 5.2, "b": 8.848, "c": 9.453, "alpha": 97.1, "beta": 101.8, "gamma": 107.02}, "sites": [["K", "2i", 0.0939, 0.3026, 0.3201], ["Zn", "2i", 0.1858, 0.8868, 0.109], ["Zn", "2i", 0.2752, 0.3843, 0.7643], ["H", "2i", 0.4645, 0.9237, 0.606], ["P", "2i", 0.3514, 0.7503, 0.3961], ["P", "2i", 0.4126, 0.2452, 0.0532], ["O", "2i", 0.0871, 0.6073, 0.3299], ["O", "2i", 0.2134, 0.2332, 0.8991], ["O", "2i", 0.2451, 0.1129, 0.1211], ["O", "2i", 0.3142, 0.7758, 0.9657], ["O", "2i", 0.3471, 0.8095, 0.5606], ["O", "2i", 0.3599, 0.8921, 0.3161], ["O", "2i", 0.3913, 0.3006, 0.5967], ["O", "2i", 0.464, 0.4067, 0.1514]], "relaxed_in": "r²SCAN", "starting_structure": "a measured one from the Crystallography Open Database"}, "values": {"static_permittivity": 5.5, "electronic_permittivity": 2.37, "ionic_permittivity": 3.13, "refractive_index": 1.54, "principal_refractive_indices": [1.527, 1.535, 1.555], "birefringence": 0.028, "reflectance_below_the_gap": 0.045, "electronic_polarisability_Å3_per_formula_unit": 14.9, "static_permittivity_tensor": [[5.4, 0.14, 0.48], [0.14, 5.76, -0.01], [0.48, -0.01, 5.33]], "electronic_permittivity_tensor": [[2.36, 0.01, 0.01], [0.01, 2.4, 0.03], [0.01, 0.03, 2.34]], "born_charges_e": [{"site": "K", "mean": 1.21, "tensor": [[1.2, -0.02, -0.03], [-0.02, 1.12, -0.04], [-0.06, -0.07, 1.29]]}, {"site": "Zn1", "mean": 2.1, "tensor": [[2.18, 0.02, -0.06], [-0.01, 2.12, -0.1], [0.13, -0.1, 2.02]]}, {"site": "Zn2", "mean": 2.08, "tensor": [[2.09, -0.01, -0.12], [0.23, 2.13, 0.17], [0.09, 0.01, 2.01]]}, {"site": "H", "mean": 0.78, "tensor": [[0.27, 0.1, 0.08], [0.16, 1.34, 0.49], [0.16, 0.73, 0.74]]}, {"site": "P1", "mean": 3.26, "tensor": [[3.43, 0.11, 0.27], [-0.27, 3.22, 0.03], [-0.21, 0.08, 3.15]]}, {"site": "P2", "mean": 3.38, "tensor": [[3.44, 0.08, 0.35], [-0.17, 3.53, 0.03], [-0.2, 0.21, 3.17]]}, {"site": "O1", "mean": -1.55, "tensor": [[-1.88, -0.45, -0.52], [-0.37, -1.59, -0.24], [-0.46, -0.29, -1.19]]}, {"site": "O2", "mean": -1.68, "tensor": [[-1.65, -0.19, -0.58], [-0.18, -1.39, 0.4], [-0.49, 0.34, -1.98]]}, {"site": "O3", "mean": -1.67, "tensor": [[-1.3, -0.27, 0.08], [-0.31, -2.45, 0.39], [0.11, 0.32, -1.26]]}, {"site": "O4", "mean": -1.58, "tensor": [[-2.47, 0.27, 0.32], [0.35, -1.06, -0.15], [0.42, -0.14, -1.22]]}, {"site": "O5", "mean": -1.47, "tensor": [[-0.96, -0.05, 0.19], [-0.02, -1.34, -0.45], [0.29, -0.52, -2.09]]}, {"site": "O6", "mean": -1.65, "tensor": [[-0.97, 0.05, -0.23], [0.09, -2.18, 0.36], [-0.22, 0.25, -1.81]]}, {"site": "O7", "mean": -1.57, "tensor": [[-2.28, 0.38, 0.19], [0.45, -1.1, -0.05], [0.27, -0.08, -1.32]]}, {"site": "O8", "mean": -1.64, "tensor": [[-1.1, -0.03, 0.06], [0.07, -2.34, -0.84], [0.17, -0.74, -1.5]]}], "infrared_active_frequencies_cm-1": [78, 88, 94, 101, 108, 124, 141, 144, 149, 181, 195, 212, 230, 251, 292, 294, 305, 344, 398, 417, 472, 494, 518, 559, 584, 594, 600, 626, 838, 909, 941, 1017, 1042, 1057, 1092, 1105, 1134, 1244, 3050], "permittivity_that_each_adds": [0.09, 0.21, 0.08, 0.06, 0.07, 0.28, 0.11, 0.32, 0.23, 0.05, 0.19, 0.37, 0.0, 0.05, 0.11, 0.02, 0.08, 0.09, 0.03, 0.04, 0.01, 0.02, 0.04, 0.03, 0.07, 0.0, 0.02, 0.04, 0.01, 0.02, 0.05, 0.05, 0.05, 0.1, 0.04, 0.04, 0.03, 0.01, 0.03], "other_optical_frequencies_cm-1": [50, 71, 80, 88, 90, 105, 110, 116, 125, 127, 143, 163, 188, 208, 219, 235, 261, 285, 291, 314, 351, 380, 417, 480, 496, 508, 557, 587, 593, 601, 632, 827, 915, 933, 989, 1023, 1069, 1083, 1093, 1146, 1285, 2980], "highest_polar_longitudinal_frequency_cm-1": 3102}, "ground_state": {"method": "r²SCAN", "program": "dft", "energy_above_hull_meV_per_atom": 0, "magnetic_order": "none"}, "notes_on_the_results": {"notes": ["Of the 3.13 that the ions add to the mean permittivity, 0.37 comes from the vibration at 212 cm⁻¹ (kinetic energy 51% Zn and 42% O), 0.32 from that at 144 cm⁻¹ (49% O, 26% K and 18% Zn) and 0.28 from that at 124 cm⁻¹ (47% K and 44% O). The lowest vibration that adds 0.1 or more is at 88 cm⁻¹ (40% K, 36% O and 18% Zn), and adds 0.21. The polar vibrations' mean frequency, weighted by what each adds and taken over inverse squares, is 161 cm⁻¹. That leaves out those under 88 cm⁻¹, which together add only 0.09.", "The lowest optical vibration's kinetic energy is 41% O, 35% Zn and 17% P, and the highest one's 93% H.", "The structure's symmetry forbids piezoelectricity."], "on_the_method": {"known_error": "In our tests against measurements, in r²SCAN, electronic permittivities of main-group and closed-shell compounds were typically 4% too high (65 crystals), and static ones under 20 were 4% off (85, mostly measured at room temperature), but no tested crystal was molecular or hydrogen-bonded."}}, "run_times": {"this_property": ["r²SCAN DFPT Γ-point phonons, permittivity and Born charges with their ground state (28 atoms, 24 k-points, further k-points of its own for the field's response): 63 s on 16 vCPUs (AMD EPYC)."]}}